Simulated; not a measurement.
{"subject": "A step of wet etching: the Si–Si bond of SiH(OH)₂–SiH₃, attacked in water by peracetic acid, as an oxidant, with 3 further water molecules", "context": "The cluster is a free molecule that stands for one site of silicon, with no lattice to hold it. The etchant is met in mixtures of HF, H₂O₂ and acetic acid. Clusters and etchants are crossed systematically, so this needn't be a workable etch, and one step's rate isn't a film's etch rate.", "cluster_smiles": "O[SiH:1](O)[SiH3:2]", "etchant_smiles": "[OH:3][O:4]C(C)=O", "numbered_atoms": "1 is the centre, 2 leaves it, and 3 or an atom like it attacks, and parts from 4. Protons on N, O, S and halogens are free to move, so the names are of the starting forms.", "total_charge": 0, "method": {"search": "A learned potential (OrbMol-v2), with a correction for the solvent that we fitted to DFT, searched at random for the complexes, intermediates and saddles, with protons passing directly or by way of the other molecules. It kept only paths on which the named etchant breaks the named bond, though a water may bind the centre too, and which leave the cluster's other bonds whole. So an attack by another of the molecules, on another bond or on a capping group may be faster. Most of that search ran on a quicker network that we taught to copy the potential, which then refined the lowest. All structures are closed shells, so no path by way of radicals, or of the solid's own electrons and holes, was searched.", "structures_and_vibrations": "B3LYP-D4 in PySCF, in a C-PCM continuum of water with SMD's radii (but at least 2 Å for metals), then converged the lowest candidates, followed each saddle downhill to both its ends by relaxations in short steps, and gave the vibrations, by differences of its forces. Its basis is def2-SVP on H to F, and def2-TZVP on heavier atoms without the main groups' f functions, with diffuse functions on N, chalcogens and halogens. Every structure, vibration and energy here is from DFT or beyond. ", "energies": "Final energies are single points by PySCF, in the def2-TZVPD basis with density fitting, in SMD's continuum of water at 25 °C, with SMD18's radii for Br and I and at least 2 Å for each metal. Elements past Kr have def2's scalar-relativistic core potentials, and there is no other relativity, no spin–orbit coupling and no counterpoise correction. The second continuum is C-PCM, with 1.2 times the van der Waals radii (1.32 Å for H, and at least 2.4 Å for metals) and no surface tensions. The values in a vacuum are on the same structures. There most ions with two or more negative charges don't bind their last electrons, which only the basis holds in. CCSD(T) is a composite estimate of its basis limit in a vacuum, with ωB97M-V's solvation energy added: Hartree–Fock in quadruple zeta, MP2's correlation extrapolated from triple and quadruple zeta (both by PySCF), and Psi4's DLPNO-CCSD(T) less its local MP2 in triple zeta, with its normal cut-offs, but for a tight one on pairs and looser ones on triples. The bases are jun-cc-pV(n+d)Z for H, B to F and Al to Cl, cc-pwCVnZ for the d block, and aug-cc-pwCVnZ less its highest diffuse shell for the heavier p block, with core potentials from Cu on. The d block's outer cores and the heavier p block's d shells are correlated, and other cores are frozen. On 14 small reactions of ours, the local approximation was 0.014 eV (0.6% of their mean size) from canonical CCSD(T) on average, and at most 0.04 eV (3%), and bound every complex a little too weakly.", "charges_and_bond_orders": "Charges, Wiberg's bond orders (both in intrinsic atomic orbitals) and frontier levels are ωB97M-V's in SMD. Atoms are numbered by their lines in that point's own structure, and angles are in degrees.", "free_energies": "A free energy adds to each method's energy the zero-point and thermal terms of a rigid rotor and harmonic oscillator, with Grimme's free-rotor entropy for soft modes, at 1 mol/L. Each state is the lowest arrangement that was found for it, with no symmetry number or entropy of conformers, so values are for one bond. Changes of conformer and of hydrogen bonds, the moves of protons away from an intermediate's centre or within the reactants' and products' complexes, and a metal's uptake of water are all taken to be fast.", "barriers_and_rates": "The barrier is the largest rise in free energy along the path, from the separate reactants, their complex, or any intermediate that is reached before that rise's top. B3LYP-D4, with estimated thermal terms, judges which minima off the path are so reached. But where such a minimum seemed deep enough to raise the barrier, and its way in lay within about 30 kJ/mol of that top, ωB97M-V at 25 °C settles it for all methods. Every method's barrier is along the path that is lowest by ωB97M-V, which needn't be its own lowest. Rates are Eyring's, with no tunnelling or recrossing. The continuum is that of pure water at 25 °C at every temperature, which is a rough stand-in for a hot or concentrated bath, and its own entropy is counted in the energy. Bringing molecules together costs a gas's entropy here, so a barrier from the separate reactants probably grows too fast with temperature, by roughly 15 kJ/mol in 100 K, and these rates give no reliable activation energy."}, "known_errors": "These calculations missed their check against measurements, in every method. On 31 measured rates of molecules in water, ωB97M-V's barriers are 13 kJ/mol (17%) off on average, which is over a hundredfold in rate. It orders 49 of 53 clearly different pairs of molecules' rates rightly, but its differences are about as far off as the measured ones are large. Against 19 etch rates of Si, Ge and their compounds, each taken as one site's barrier, it's 27 kJ/mol (30%) off, and orders only 16 of 21 clear pairs rightly, so it doesn't predict selectivities. Its 22 activation energies are 30 kJ/mol (51%) too low on average. No molecule tested an oxidation, fluoride's attack on Si, or any bond of Si or Ge but Si–O, and nothing tested HfO₂, ZrO₂, a low-k film or any III–V compound but AlN. For Si–Si and Si–H bonds, ωB97M-V's barriers are 4 kJ/mol (5%) off on average against five etch rates of silicon, in baths with no oxidant. In our oxidations by peroxides, ωB97M-V is on average 14 kJ/mol (about 12% of the barrier) above CCSD(T) at 100 highest saddles whose O–O is over 1.7 Å, by up to 49, but on average level with it at 292 shorter ones. So a barrier with a long O–O is probably too high, and its choice between two mechanisms with unlike O–O lengths is unreliable. The products' complex is the lowest oxidised form that was found, which may lie further steps beyond the last saddle. In our own tests, three new searches in place of the one, with an earlier and less thorough way of following them up, moved 102 barriers by 4 kJ/mol (6%) on average, 13 of them by over 10, and by at most 26. Converging and vibrating the structures again in a triple-zeta basis on every atom moved 21 smaller cases' barriers by 1.2 kJ/mol (1.4%) on average, and by at most 4. The forces leave out the grid's response. Adding it, on a finer grid, moved 34 structures' free energies by 0.3 kJ/mol on average (0.4% of a typical barrier), and by at most 3.", "separate_reactants": {"about": "The zero of every level is the cluster alone at 1 mol/L, and the etchant together with its waters at 1 mol/L, each in the continuum.", "cluster": {"centre": "Si2", "centre's_charge": 1.24, "centre's_neighbours": [{"atoms": "Si2–Si4", "group": "SiH₃, which leaves", "length_ang": 2.342, "bond_order": 0.96, "charge": 0.35}, {"atoms": "Si2–O1", "group": "OH", "length_ang": 1.658, "bond_order": 0.75, "charge": -0.92, "hydrogen_bonds_accepted": 0, "angle_from_the_leaving_atom": 106}, {"atoms": "Si2–O3", "group": "OH", "length_ang": 1.658, "bond_order": 0.75, "charge": -0.92, "hydrogen_bonds_accepted": 0, "angle_from_the_leaving_atom": 106}, {"atoms": "Si2–H6", "group": "H", "length_ang": 1.486, "bond_order": 0.87, "charge": -0.21, "angle_from_the_leaving_atom": 115}], "highest_filled_eV": -10.141, "lowest_empty_eV": 0.832}, "etchant_with_its_waters": {"molecules": "C₂H₄O₃ + 3 H₂O", "highest_filled_eV": -11.032}}, "mechanism": "oxidation in several steps", "lowest_path_found": [{"point": "the reactants' complex", "molecules": "C₂H₄O₃ + Si₂H₆O₂ + 3 H₂O", "free_energy_at_25_C_kJ_per_mol": {"ωB97M-V": 17.2, "PBE0-D3(BJ)": 13.7, "r²SCAN-D4": 11.0, "LC-ωPBE-D3(BJ)": 19.0, "ωB97M-V in C-PCM": 20.7}, "energy_without_thermal_terms_by_ωB97M-V_kJ_per_mol": -44.2, "centre": "Si2", "centre's_charge": 1.22, "centre's_neighbours": [{"atoms": "Si2–Si4", "group": "SiH₃, which leaves", "length_ang": 2.35, "bond_order": 0.94, "charge": 0.32}, {"atoms": "Si2–O1", "group": "OH", "length_ang": 1.649, "bond_order": 0.77, "charge": -0.93, "hydrogen_bonds_accepted": 0, "angle_from_the_leaving_atom": 111}, {"atoms": "Si2–O3", "group": "OH", "length_ang": 1.659, "bond_order": 0.75, "charge": -0.9, "hydrogen_bonds_accepted": 1, "angle_from_the_leaving_atom": 105}, {"atoms": "Si2–H14", "group": "H", "length_ang": 1.484, "bond_order": 0.88, "charge": -0.18, "angle_from_the_leaving_atom": 114}]}, {"point": "saddle 1", "what": "Between the two ends of its descents, Si2–O5 forms and H28 moves from O5 to O12.", "unstable_mode_per_cm": "338i", "that_mode_mostly_changes": ["O5–H28", "O12–H28"], "free_energy_at_25_C_kJ_per_mol": {"ωB97M-V": 59.2, "PBE0-D3(BJ)": 57.3, "r²SCAN-D4": 48.4, "LC-ωPBE-D3(BJ)": 62.0, "ωB97M-V in C-PCM": 67.4}, "energy_without_thermal_terms_by_ωB97M-V_kJ_per_mol": 7.5, "note": "By ωB97M-V, with the thermal terms, it lies under a neighbouring minimum, and so is no barrier from that side.", "centre": "Si2", "centre's_charge": 1.22, "centre's_neighbours": [{"atoms": "Si2–Si4", "group": "SiH₃, which leaves", "length_ang": 2.358, "bond_order": 0.92, "charge": 0.3}, {"atoms": "Si2–O1", "group": "OH", "length_ang": 1.709, "bond_order": 0.66, "charge": -0.94, "hydrogen_bonds_accepted": 0, "angle_from_the_leaving_atom": 102}, {"atoms": "Si2–O3", "group": "OH", "length_ang": 1.694, "bond_order": 0.68, "charge": -0.88, "hydrogen_bonds_accepted": 1, "angle_from_the_leaving_atom": 114}, {"atoms": "Si2–O5", "group": "O(O)", "length_ang": 2.193, "bond_order": 0.24, "charge": -0.45, "hydrogen_bonds_accepted": 1, "angle_from_the_leaving_atom": 84}, {"atoms": "Si2–H14", "group": "H", "length_ang": 1.48, "bond_order": 0.85, "charge": -0.2, "angle_from_the_leaving_atom": 122}], "other_changing_bonds": [{"atoms": "O5–H28", "length_ang": 1.272, "bond_order": 0.37}, {"atoms": "O12–H28", "length_ang": 1.154, "bond_order": 0.47}], "other_imaginary_modes_counted_as_real_per_cm": ["18i"]}, {"point": "intermediate 1", "what": "an adduct", "molecules": "Si₂C₂H₉O₅⁻ + H₃O⁺ + 2 H₂O", "free_energy_at_25_C_kJ_per_mol": {"PBE0-D3(BJ)": 64.0, "r²SCAN-D4": 42.5, "LC-ωPBE-D3(BJ)": 83.1, "ωB97M-V in C-PCM": 80.5}, "energy_without_thermal_terms_by_ωB97M-V_kJ_per_mol": 1.3, "centre": "Si2", "centre's_charge": 1.28, "centre's_neighbours": [{"atoms": "Si2–Si4", "group": "SiH₃, which leaves", "length_ang": 2.393, "bond_order": 0.81, "charge": 0.29}, {"atoms": "Si2–O1", "group": "OH", "length_ang": 1.703, "bond_order": 0.66, "charge": -0.88, "hydrogen_bonds_accepted": 1, "angle_from_the_leaving_atom": 121}, {"atoms": "Si2–O3", "group": "OH", "length_ang": 1.719, "bond_order": 0.63, "charge": -0.86, "hydrogen_bonds_accepted": 1, "angle_from_the_leaving_atom": 126}, {"atoms": "Si2–O5", "group": "O(O)", "length_ang": 1.787, "bond_order": 0.51, "charge": -0.54, "hydrogen_bonds_accepted": 0, "angle_from_the_leaving_atom": 80}, {"atoms": "Si2–H14", "group": "H", "length_ang": 1.538, "bond_order": 0.74, "charge": -0.3, "angle_from_the_leaving_atom": 89}]}, {"point": "saddle 2", "what": "Between the two ends of its descents, Si4–O5 forms, Si2–Si4 breaks, O5–O6 breaks and H23 moves from O10 to O9.", "unstable_mode_per_cm": "120i", "that_mode_mostly_changes": ["Si4–O5", "O5–O6"], "free_energy_at_25_C_kJ_per_mol": {"ωB97M-V": 71.9, "PBE0-D3(BJ)": 62.2, "r²SCAN-D4": 37.9, "LC-ωPBE-D3(BJ)": 85.2, "ωB97M-V in C-PCM": 76.7}, "energy_without_thermal_terms_by_ωB97M-V_kJ_per_mol": 6.9, "centre": "Si2", "centre's_charge": 1.3, "centre's_neighbours": [{"atoms": "Si2–Si4", "group": "SiH₃, which leaves", "length_ang": 2.401, "bond_order": 0.79, "charge": 0.29}, {"atoms": "Si2–O1", "group": "OH", "length_ang": 1.703, "bond_order": 0.66, "charge": -0.88, "hydrogen_bonds_accepted": 1, "angle_from_the_leaving_atom": 124}, {"atoms": "Si2–O3", "group": "OH", "length_ang": 1.705, "bond_order": 0.65, "charge": -0.88, "hydrogen_bonds_accepted": 1, "angle_from_the_leaving_atom": 122}, {"atoms": "Si2–O5", "group": "O(O)", "length_ang": 1.777, "bond_order": 0.51, "charge": -0.54, "hydrogen_bonds_accepted": 0, "angle_from_the_leaving_atom": 79}, {"atoms": "Si2–H14", "group": "H", "length_ang": 1.539, "bond_order": 0.73, "charge": -0.3, "angle_from_the_leaving_atom": 88}], "other_changing_bonds": [{"atoms": "Si4–O5", "length_ang": 2.693, "bond_order": 0.1}, {"atoms": "O5–O6", "length_ang": 1.529, "bond_order": 0.84}]}, {"point": "the products' complex", "molecules": "Si₂H₆O₃ + C₂H₄O₂ + 3 H₂O", "free_energy_at_25_C_kJ_per_mol": {"ωB97M-V": -543.6, "PBE0-D3(BJ)": -522.3, "r²SCAN-D4": -533.6, "LC-ωPBE-D3(BJ)": -534.0, "ωB97M-V in C-PCM": -540.2}, "energy_without_thermal_terms_by_ωB97M-V_kJ_per_mol": -609.1, "centre": "Si2", "centre's_charge": 1.68, "centre's_neighbours": [{"atoms": "Si2–Si4", "group": "SiH₃(O), which leaves", "length_ang": 3.162, "bond_order": 0, "charge": 1.03}, {"atoms": "Si2–O1", "group": "OH", "length_ang": 1.643, "bond_order": 0.74, "charge": -0.92, "hydrogen_bonds_accepted": 1}, {"atoms": "Si2–O3", "group": "OH", "length_ang": 1.63, "bond_order": 0.8, "charge": -0.94, "hydrogen_bonds_accepted": 0}, {"atoms": "Si2–O5", "group": "O(Si)", "length_ang": 1.637, "bond_order": 0.71, "charge": -1.02, "hydrogen_bonds_accepted": 0}, {"atoms": "Si2–H14", "group": "H", "length_ang": 1.47, "bond_order": 0.85, "charge": -0.21}]}], "barrier": {"at_25_C_kJ_per_mol": {"ωB97M-V": 71.9, "PBE0-D3(BJ)": 64.0, "r²SCAN-D4": 48.4, "LC-ωPBE-D3(BJ)": 85.2, "ωB97M-V in C-PCM": 80.5}, "range_over_the_methods_kJ_per_mol": 36.8, "that_range_as_percent_of_ωB97M-V's_barrier": 51, "by_ωB97M-V_it_runs": "from the separate reactants to saddle 2", "its_parts_by_ωB97M-V_kJ_per_mol": {"energy_in_a_vacuum": 1.5, "the_continuum": 5.4, "zero_point_energy": 7.6, "thermal_enthalpy": -4.7, "minus_T_times_entropy": 62.2}, "the_same_rise_by_the_structures'_B3LYP-D4_kJ_per_mol": 65.2}, "rates": [{"celsius": 25, "barrier_by_ωB97M-V_kJ_per_mol": 71.9, "log10_of_the_rate_per_second_with_1_mol_per_L_of_etchant": {"ωB97M-V": 0.2, "PBE0-D3(BJ)": 1.6, "r²SCAN-D4": 4.3, "LC-ωPBE-D3(BJ)": -2.1, "ωB97M-V in C-PCM": -1.3}, "log10_of_the_dilute_rate_constant_from_the_separate_reactants_by_ωB97M-V_L_per_mol_s": 0.2}, {"celsius": 80, "barrier_by_ωB97M-V_kJ_per_mol": 83.4, "log10_of_the_rate_per_second_with_1_mol_per_L_of_etchant": {"ωB97M-V": 0.5, "PBE0-D3(BJ)": 1.7, "r²SCAN-D4": 4.2, "LC-ωPBE-D3(BJ)": -1.4, "ωB97M-V in C-PCM": -0.7}}], "net_reaction": {"about": "That bond's reaction with the neutral reagent, between separate molecules in the continuum with no explicit water, each at 1 mol/L but for water, which is pure. The path's own products may differ from these, as by taking up water. Against eight measured equilibria, ωB97M-V's net reactions are 28 kJ/mol (109%) too favourable for the four in which HF replaces a borate's OH, and 6 (47%) off on average for the rest.", "smiles": "CC(=O)OO + O[SiH](O)[SiH3] >> CC(=O)O + O[SiH](O)O[SiH3]", "free_energy_at_25_C_kJ_per_mol": {"ωB97M-V": -552.6, "PBE0-D3(BJ)": -524.3, "r²SCAN-D4": -533.2, "LC-ωPBE-D3(BJ)": -541.3, "CCSD(T)": -560.0, "ωB97M-V in C-PCM": -552.8}, "energy_without_thermal_terms_by_ωB97M-V_kJ_per_mol": -562.1}, "other_saddles_or_held_points": {"about": "These are the structures' own B3LYP-D4 energies, with no thermal terms, above the reactants' complex. None is on the paths above.", "list": [{"between": ["the reactants' complex", "the products' complex"], "is_a_saddle": true, "energy_kJ_per_mol": 61.8, "changing_bonds_ang": ["Si–Si 2.41", "Si–O 1.88", "Si–O 2.69", "O–O 1.57", "O–H 1.65"]}]}, "starts_in_the_search": 7600, "series": ["Si–SiH₃, with H or OH on the centre, in which what changes is the number of OH groups on the centre", "SiH(OH)₂–SiH₃ with each etchant"], "structures_ang": {"the separate cluster": ["O -0.580 -1.739 -0.447", "Si -0.658 -0.163 0.062", "O -0.784 -0.036 1.710", "Si 1.394 0.815 -0.506", "H -1.400 -2.255 -0.507", "H -1.851 0.473 -0.554", "H -1.647 -0.178 2.130", "H 1.439 2.221 -0.027", "H 2.509 0.057 0.121", "H 1.578 0.806 -1.981"], "the reactants' complex": ["O 0.058 -1.090 -1.287", "Si -1.431 -1.477 -0.693", "O -1.925 -0.423 0.490", "Si -1.414 -3.585 0.345", "O 0.594 2.585 1.233", "O 1.650 2.172 0.361", "C 1.290 2.147 -0.940", "C 2.443 1.719 -1.795", "O 0.179 2.431 -1.339", "O 1.942 -1.110 0.661", "O -2.324 2.120 -0.165", "O 0.065 0.212 2.237", "H 0.811 -1.116 -0.639", "H -2.341 -1.386 -1.861", "H -2.138 0.520 0.223", "H -0.478 -3.573 1.502", "H -2.766 -3.956 0.842", "H -0.962 -4.637 -0.606", "H 0.369 1.711 1.685", "H 3.366 1.602 -1.215", "H 2.584 2.465 -2.591", "H 2.175 0.762 -2.266", "H 1.387 -0.698 1.361", "H 2.111 -2.013 0.972", "H -2.934 2.244 -0.909", "H -1.435 2.338 -0.524", "H -0.136 0.110 3.179", "H -0.741 -0.075 1.739"], "saddle 1": ["O 1.946 0.106 3.656", "Si 1.146 0.274 2.155", "O 0.862 -1.350 1.768", "Si 2.790 1.307 0.818", "O -0.151 0.670 0.432", "O 0.341 0.065 -0.774", "C -0.050 0.691 -1.898", "C 0.574 0.056 -3.104", "O -0.810 1.642 -1.911", "O -1.424 -2.633 0.968", "O -3.468 0.453 -1.664", "O -2.394 -0.222 0.659", "H 2.854 -0.234 3.646", "H -0.016 1.020 2.687", "H 1.293 -1.959 2.388", "H 3.922 1.801 1.653", "H 3.371 0.348 -0.162", "H 2.266 2.469 0.051", "H -2.882 -0.029 -0.197", "H 1.127 -0.857 -2.852", "H 1.258 0.789 -3.558", "H -0.220 -0.166 -3.833", "H -1.254 -3.107 0.139", "H -0.558 -2.224 1.218", "H -2.738 1.037 -1.944", "H -4.246 1.029 -1.604", "H -2.201 -1.209 0.709", "H -1.338 0.233 0.556"], "intermediate 1": ["O -0.375 -1.696 -0.840", "Si -1.709 -0.801 -0.272", "O -1.797 0.752 -1.003", "Si -3.070 -1.598 1.528", "O -0.802 -0.144 1.120", "O 0.369 0.749 0.799", "C 1.534 0.327 1.282", "C 1.604 -0.971 2.017", "O 2.498 1.065 1.079", "O 1.692 3.260 -0.411", "O 0.353 1.806 -2.042", "O 1.678 -0.378 -2.061", "H -0.611 -2.277 -1.578", "H -2.715 -1.415 -1.261", "H -2.398 0.759 -1.765", "H -4.413 -0.958 1.382", "H -3.288 -3.057 1.283", "H -2.684 -1.457 2.961", "H 0.852 2.442 -1.403", "H 1.243 -1.783 1.370", "H 2.639 -1.156 2.326", "H 0.943 -0.938 2.895", "H 2.078 2.550 0.160", "H 2.446 3.695 -0.839", "H -0.493 1.478 -1.580", "H 2.459 -0.304 -1.491", "H 0.947 0.963 -2.111", "H 1.021 -0.912 -1.544"], "saddle 2": ["O -0.839 -0.247 -2.050", "Si -1.543 -0.775 -0.593", "O -0.487 -1.718 0.358", "Si -3.692 -0.056 0.202", "O -1.116 0.728 0.252", "O 0.367 1.099 0.198", "C 0.887 1.424 1.369", "C 0.022 1.471 2.584", "O 2.098 1.673 1.371", "O 3.137 0.360 -0.683", "O 2.227 -1.862 0.134", "O 1.574 0.873 -2.619", "H -0.969 -0.877 -2.775", "H -2.241 -1.988 -1.233", "H -0.633 -2.666 0.223", "H -4.578 0.068 -0.996", "H -4.247 -1.192 1.001", "H -3.903 1.176 1.015", "H 2.564 -2.089 1.015", "H -0.388 0.468 2.776", "H 0.617 1.808 3.440", "H -0.831 2.143 2.415", "H 2.847 0.984 0.052", "H 2.535 0.580 -1.501", "H 1.246 -1.748 0.245", "H 2.816 -0.573 -0.353", "H 1.840 0.458 -3.454", "H 0.690 0.479 -2.392"], "the products' complex": ["O 2.650 0.464 -0.142", "Si 1.907 0.711 -1.586", "O 1.569 -0.682 -2.361", "Si -1.016 1.914 -1.681", "O 0.547 1.577 -1.297", "O -0.556 -1.110 1.054", "C -1.412 -0.277 1.367", "C -2.883 -0.539 1.240", "O -1.109 0.902 1.856", "O -0.391 -2.265 -1.454", "O 1.378 1.588 2.054", "O 2.127 -1.729 1.234", "H 2.544 -0.424 0.311", "H 2.810 1.499 -2.436", "H 0.838 -1.278 -2.035", "H -1.116 2.313 -3.107", "H -1.864 0.721 -1.448", "H -1.473 3.028 -0.820", "H 1.827 1.206 2.824", "H -3.419 0.372 0.942", "H -3.258 -0.844 2.231", "H -3.065 -1.352 0.527", "H -1.209 -2.112 -1.952", "H -0.577 -1.925 -0.550", "H 1.891 1.271 1.274", "H -0.104 1.071 1.931", "H 1.164 -1.533 1.266", "H 2.199 -2.570 0.757"]}, "run_times": ["search by a learned potential (OrbMol-v2) plus a model of solvation (28 atoms): 608 s on 32 vCPUs (AMD EPYC).", "convergence of saddles, with the descents to their ends, by B3LYP-D4 in C-PCM water, in PySCF, 3 runs (28 atoms): 737 to 1,064 s each on 8 vCPUs (AMD EPYC).", "relaxation of the lowest candidates by B3LYP-D4 in C-PCM water, in PySCF, 3 runs (28 atoms): 410 to 509 s each on 8 vCPUs (AMD EPYC, Intel Xeon).", "vibrations by B3LYP-D4 in C-PCM water, in PySCF, 6 runs (18 to 28 atoms): 214 to 1,063 s each on 16 vCPUs (AMD EPYC, Intel Xeon).", "search by a learned potential (OrbMol-v2) plus a model of solvation, 3 runs (8 to 10 atoms): 22 to 279 s each on 4 vCPUs (AMD EPYC).", "relaxation of the lowest candidates by B3LYP-D4 in C-PCM water, in PySCF, 5 runs (8 to 18 atoms): 30 to 246 s each on 4 vCPUs (AMD EPYC).", "vibrations by B3LYP-D4 in C-PCM water, in PySCF, 4 runs (8 to 11 atoms): 50 to 141 s each on 4 vCPUs (AMD EPYC).", "search by a learned potential (OrbMol-v2) plus a model of solvation, 2 runs (11 to 18 atoms): 52 to 634 s each on 16 vCPUs (AMD EPYC).", "def2-TZVPD single points in PySCF, in four functionals in SMD water, and in ωB97M-V also in C-PCM and a vacuum, 10 runs (8 to 28 atoms): 44 to 1,413 s each on 4 vCPUs (AMD EPYC, Intel Xeon)."]}